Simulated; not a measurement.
{"series": "On oxides, a metal atom takes as many Me₂amd as its valence", "what_changes": "the surface", "about": "These values are gathered from the members' own records, and the series may have further members that aren't given here. A pair of members is compared in the methods that have both. The methods disagree on it if two put it in opposite orders, each by more than any stated margin, and it's otherwise too close to tell if one is within that margin. Signs are counted likewise. A percentage is null where the mean size is within the margin. Agreement between methods doesn't show that they're right.", "quantities": [{"quantity": "the energy to take up the last ligand from its acid, in eV", "methods_and_checks": ["A model of a step in thermal atomic layer etching. Materials and reagents are varied systematically, so this pair needn't be a known or workable etch. Each value is the energy of its equation's right side less the left, so a large positive one is a very unfavourable step. What isn't in square brackets is a gas. Each gas is the one written molecule, though some would condense or form dimers, as those of Al and Ga do strongly. Plane-wave PAW DFT, with no zero-point terms. Learned potentials proposed the structures, r²SCAN+rVV10 converged them, and any other method is a single point on those. RPBE has no dispersion term, so can put a state that dispersion binds, as it does a large adsorbed molecule, far too high. This sort missed our check against whether acetylacetone etches oxide powders continuously, a little or not at all, which tests only an order. Over 9 cases, the energy of an atom's whole removal from one flat face in r²SCAN+rVV10 put 7 of 20 like pairs (35%) in the measured order, where the mark was 75% and chance gives 50%. So these energies alone don't tell which oxides an acid etches. No other acid was tested. Split afterwards, 4 of 6 pairs of one valence were right, but only 3 of the other 14. The likely reason is that these energies lack the entropy of the gas that is used up, and so favour a metal that takes more ligands. With two or more ligands on the atom, one search alone can miss a far lower form. "], "members": [{"member": "bare CaO(100)", "note": "[Ca with 1 Me₂amd, 1 H] + H(Me₂amd) → [Ca with 2 Me₂amd, 2 H]. Me₂amd is N,N'-dimethylacetamidinate. By a learned potential, the surface with 2 Me₂amd on its Ca atom and 2 H on its O atoms is metastable by about 0.3 eV.", "r²SCAN+rVV10": -1.24, "HSE06-D3(BJ)": -1.31, "rev-vdW-DF2": -1.03, "RPBE": 0.22, "ωB97M-V": -1.21}, {"member": "bare CoO(100)", "note": "[Co with 1 Me₂amd, 1 H] + H(Me₂amd) → [Co with 2 Me₂amd, 2 H]. With 2 Me₂amd, a form with a ligand on a neighbouring atom may lie lower. Me₂amd is N,N'-dimethylacetamidinate. HSE06-D3(BJ) and rev-vdW-DF2 are less sure here. Its own record lists a doubt.", "r²SCAN+rVV10": -1.55, "HSE06-D3(BJ)": -1.1, "rev-vdW-DF2": -1.97, "RPBE": -0.32}, {"member": "bare CuO(111)", "note": "[Cu with 1 Me₂amd, 1 H] + H(Me₂amd) → [Cu with 2 Me₂amd, 2 H]. Me₂amd is N,N'-dimethylacetamidinate. By a learned potential, the surface with 2 Me₂amd on its Cu atom and 2 H on its O atoms is metastable by about 1.2 eV. RPBE and rev-vdW-DF2 are less sure here. Its own record lists a doubt.", "r²SCAN+rVV10": -0.74, "HSE06-D3(BJ)": -0.64, "rev-vdW-DF2": -0.49, "RPBE": 1.03}, {"member": "bare Cu₂O(111)", "note": "One of its states wasn't found as a sound minimum, though it may have one."}, {"member": "bare MgO(100)", "note": "[Mg with 1 Me₂amd, 1 H] + H(Me₂amd) → [Mg with 2 Me₂amd, 2 H]. With 2 Me₂amd, the Mg atom has moved 2.9 Å from its site, and is already partly removed. Me₂amd is N,N'-dimethylacetamidinate. By a learned potential, the surface with 2 Me₂amd on its Mg atom and 2 H on its O atoms is metastable by about 1.2 eV.", "r²SCAN+rVV10": -0.28, "HSE06-D3(BJ)": -0.32, "rev-vdW-DF2": -0.12, "RPBE": 0.94, "ωB97M-V": -0.34}, {"member": "bare NiO(100)", "note": "[Ni with 1 Me₂amd, 1 H] + H(Me₂amd) → [Ni with 2 Me₂amd, 2 H]. With 2 Me₂amd, a form with a ligand on a neighbouring atom may lie lower. Me₂amd is N,N'-dimethylacetamidinate. HSE06-D3(BJ) is less sure here. Its own record lists a doubt.", "r²SCAN+rVV10": -1.11, "HSE06-D3(BJ)": -0.8, "rev-vdW-DF2": -1.27, "RPBE": 0.36, "ωB97M-V": -0.72}, {"member": "bare amorphous Al₂O₃", "note": "[Al with 2 Me₂amd, 2 H] + H(Me₂amd) → [Al with 3 Me₂amd, 3 H]. With 2 Me₂amd, 1 proton lies under the surface, and no way there was calculated. So that state's energy isn't that of binding on top. With 2 Me₂amd, 1 of the surface's own O has changed site. That state's energy includes this, on which the methods can differ much. With 3 Me₂amd, the Al atom has moved 3.2 Å from its site, and is already partly removed. Me₂amd is N,N'-dimethylacetamidinate. By a learned potential, the surface with 3 Me₂amd on its Al atom and 3 H on its O atoms is metastable by about 0.5 eV. Its own record lists a doubt.", "r²SCAN+rVV10": -0.48, "HSE06-D3(BJ)": -0.46, "rev-vdW-DF2": -0.45, "RPBE": 0.4, "ωB97M-V": -0.46}, {"member": "bare bixbyite In₂O₃(111)", "note": "[In with 2 Me₂amd, 2 H] + H(Me₂amd) → [In with 3 Me₂amd, 3 H]. Me₂amd is N,N'-dimethylacetamidinate. By a learned potential, the surface with 3 Me₂amd on its In atom and 3 H on its O atoms is metastable by about 1.3 eV.", "r²SCAN+rVV10": -0.82, "HSE06-D3(BJ)": -0.82, "rev-vdW-DF2": -0.59, "RPBE": 0.72}, {"member": "bare bixbyite Sc₂O₃(111)", "note": "[Sc with 2 Me₂amd, 2 H] + H(Me₂amd) → [Sc with 3 Me₂amd, 3 H]. With 3 Me₂amd, the Sc atom has moved 2.4 Å from its site, and is already partly removed. Me₂amd is N,N'-dimethylacetamidinate. By a learned potential, the surface with 2 Me₂amd on its Sc atom and 2 H on its O atoms is metastable by about 1.9 eV.", "r²SCAN+rVV10": -0.64, "HSE06-D3(BJ)": -0.71, "rev-vdW-DF2": -0.47, "RPBE": 0.78, "ωB97M-V": -0.71}, {"member": "bare bixbyite Y₂O₃(111)", "note": "One of its states wasn't found as a sound minimum, though it may have one."}, {"member": "bare wurtzite ZnO(10-10)", "note": "[Zn with 1 Me₂amd, 1 H] + H(Me₂amd) → [Zn with 2 Me₂amd, 2 H]. With 2 Me₂amd, the Zn atom has moved 4.1 Å from its site, and is already partly removed. Me₂amd is N,N'-dimethylacetamidinate. By a learned potential, the surface with 2 Me₂amd on its Zn atom and 2 H on its O atoms is metastable by about 0.5 eV. Its own record lists a doubt.", "r²SCAN+rVV10": -1.66, "HSE06-D3(BJ)": -1.65, "rev-vdW-DF2": -1.45, "RPBE": -0.45}, {"member": "bare α-Al₂O₃(0001)", "note": "[Al with 2 Me₂amd, 2 H] + H(Me₂amd) → [Al with 3 Me₂amd, 3 H]. With 2 Me₂amd, the Al atom has moved 2.8 Å from its site. With 3 Me₂amd, the Al atom has moved 5.6 Å from its site. Me₂amd is N,N'-dimethylacetamidinate. By a learned potential, the surface with 3 Me₂amd on its Al atom and 3 H on its O atoms is metastable by about 0.3 eV.", "r²SCAN+rVV10": -1.48, "HSE06-D3(BJ)": -1.39, "rev-vdW-DF2": -1.25, "RPBE": 0.35, "ωB97M-V": -1.52}, {"member": "bare β-Ga₂O₃(010)", "note": "[Ga with 2 Me₂amd, 2 H] + H(Me₂amd) → [Ga with 3 Me₂amd, 3 H]. With 2 Me₂amd, 1 of the surface's own O has changed site. That state's energy includes this, on which the methods can differ much. With 2 Me₂amd, the Ga atom has moved 3.6 Å from its site, and is already partly removed. With 3 Me₂amd, 1 of the surface's own O has changed site. That state's energy includes this, on which the methods can differ much. With 3 Me₂amd, the Ga atom has moved 3.7 Å from its site, and is already partly removed. Me₂amd is N,N'-dimethylacetamidinate. By a learned potential, the surface with 3 Me₂amd on its Ga atom and 3 H on its O atoms is metastable by about 0.7 eV. The whole face can rebuild to a lower form. Its own record lists a doubt.", "r²SCAN+rVV10": -1.59, "HSE06-D3(BJ)": -1.37, "rev-vdW-DF2": -1.27, "ωB97M-V": -1.57}]}, {"quantity": "the energy for the atom to leave with its ligands, in eV", "methods_and_checks": ["A model of a step in thermal atomic layer etching. Materials and reagents are varied systematically, so this pair needn't be a known or workable etch. Each value is the energy of its equation's right side less the left, so a large positive one is a very unfavourable step. What isn't in square brackets is a gas. Each gas is the one written molecule, though some would condense or form dimers, as those of Al and Ga do strongly. Plane-wave PAW DFT, with no zero-point terms. Learned potentials proposed the structures, r²SCAN+rVV10 converged them, and any other method is a single point on those. RPBE has no dispersion term, so can put a state that dispersion binds, as it does a large adsorbed molecule, far too high. This sort missed our check against whether acetylacetone etches oxide powders continuously, a little or not at all, which tests only an order. Over 9 cases, the energy of an atom's whole removal from one flat face in r²SCAN+rVV10 put 7 of 20 like pairs (35%) in the measured order, where the mark was 75% and chance gives 50%. So these energies alone don't tell which oxides an acid etches. No other acid was tested. Split afterwards, 4 of 6 pairs of one valence were right, but only 3 of the other 14. The likely reason is that these energies lack the entropy of the gas that is used up, and so favour a metal that takes more ligands. With two or more ligands on the atom, one search alone can miss a far lower form. "], "members": [{"member": "bare CaO(100)", "note": "[Ca with 2 Me₂amd, 2 H] → [vacancy, 2 H] + Ca(Me₂amd)₂. By a learned potential, the surface with 2 Me₂amd on its Ca atom and 2 H on its O atoms is metastable by about 0.3 eV.", "r²SCAN+rVV10": 3.88, "HSE06-D3(BJ)": 4.35, "rev-vdW-DF2": 3.44, "RPBE": 1.11, "ωB97M-V": 3.92}, {"member": "bare CoO(100)", "note": "[Co with 2 Me₂amd, 2 H] → [vacancy, 2 H] + Co(Me₂amd)₂. With 2 Me₂amd, a form with a ligand on a neighbouring atom may lie lower. In r²SCAN+rVV10 another spin of Co(Me₂amd)₂ lies within 0.3 eV, which the other methods didn't calculate and may prefer. The Co ion's spin changes, on which methods differ much. HSE06-D3(BJ) and rev-vdW-DF2 are less sure here. Its own record lists a doubt.", "r²SCAN+rVV10": 3.67, "HSE06-D3(BJ)": 3.6, "rev-vdW-DF2": 2.93, "RPBE": 0.29}, {"member": "bare CuO(111)", "note": "[Cu with 2 Me₂amd, 2 H] → [vacancy, 2 H] + Cu(Me₂amd)₂. By a learned potential, the surface with 2 Me₂amd on its Cu atom and 2 H on its O atoms is metastable by about 1.2 eV. RPBE and rev-vdW-DF2 are less sure here. Its own record lists a doubt.", "r²SCAN+rVV10": 3.38, "HSE06-D3(BJ)": 3.0, "rev-vdW-DF2": 2.87, "RPBE": 0.06}, {"member": "bare Cu₂O(111)", "note": "One of its states wasn't found as a sound minimum, though it may have one."}, {"member": "bare MgO(100)", "note": "[Mg with 2 Me₂amd, 2 H] → [vacancy, 2 H] + Mg(Me₂amd)₂. With 2 Me₂amd, the Mg atom has moved 2.9 Å from its site, and is already partly removed. By a learned potential, the surface with 2 Me₂amd on its Mg atom and 2 H on its O atoms is metastable by about 1.2 eV.", "r²SCAN+rVV10": 2.85, "HSE06-D3(BJ)": 3.3, "rev-vdW-DF2": 2.4, "RPBE": 0.38, "ωB97M-V": 2.94}, {"member": "bare NiO(100)", "note": "[Ni with 2 Me₂amd, 2 H] → [vacancy, 2 H] + Ni(Me₂amd)₂. With 2 Me₂amd, a form with a ligand on a neighbouring atom may lie lower. The Ni ion's spin changes, on which methods differ much. HSE06-D3(BJ) is less sure here. Its own record lists a doubt.", "r²SCAN+rVV10": 3.49, "HSE06-D3(BJ)": 3.36, "rev-vdW-DF2": 2.58, "RPBE": -0.11, "ωB97M-V": 3.3}, {"member": "bare amorphous Al₂O₃", "note": "[Al with 3 Me₂amd, 3 H] → [vacancy, 3 H] + Al(Me₂amd)₃. With 3 Me₂amd, the Al atom has moved 3.2 Å from its site, and is already partly removed. Around the vacancy, 1 of the surface's own O has changed site. That state's energy includes this, on which the methods can differ much. By a learned potential, the surface with 3 Me₂amd on its Al atom and 3 H on its O atoms is metastable by about 0.5 eV. Its own record lists a doubt.", "r²SCAN+rVV10": 3.3, "HSE06-D3(BJ)": 3.28, "rev-vdW-DF2": 3.01, "RPBE": 0.34, "ωB97M-V": 3.55}, {"member": "bare bixbyite In₂O₃(111)", "note": "[In with 3 Me₂amd, 3 H] → [vacancy, 3 H] + In(Me₂amd)₃. By a learned potential, the surface with 3 Me₂amd on its In atom and 3 H on its O atoms is metastable by about 1.3 eV.", "r²SCAN+rVV10": 3.46, "HSE06-D3(BJ)": 3.35, "rev-vdW-DF2": 2.61, "RPBE": -0.96}, {"member": "bare bixbyite Sc₂O₃(111)", "note": "[Sc with 3 Me₂amd, 3 H] → [vacancy, 3 H] + Sc(Me₂amd)₃. With 3 Me₂amd, the Sc atom has moved 2.4 Å from its site, and is already partly removed. By a learned potential, the surface with 3 Me₂amd on its Sc atom and 3 H on its O atoms is metastable by about 1.4 eV.", "r²SCAN+rVV10": 3.91, "HSE06-D3(BJ)": 4.22, "rev-vdW-DF2": 3.22, "RPBE": -0.48, "ωB97M-V": 4.17}, {"member": "bare bixbyite Y₂O₃(111)", "note": "One of its states wasn't found as a sound minimum, though it may have one."}, {"member": "bare wurtzite ZnO(10-10)", "note": "[Zn with 2 Me₂amd, 2 H] → [vacancy, 2 H] + Zn(Me₂amd)₂. With 2 Me₂amd, the Zn atom has moved 4.1 Å from its site, and is already partly removed. By a learned potential, the surface with 2 Me₂amd on its Zn atom and 2 H on its O atoms is metastable by about 0.5 eV. Its own record lists a doubt.", "r²SCAN+rVV10": 4.2, "HSE06-D3(BJ)": 4.15, "rev-vdW-DF2": 3.62, "RPBE": 1.45, "ωB97M-V": 4.27}, {"member": "bare α-Al₂O₃(0001)", "note": "[Al with 3 Me₂amd, 3 H] → [vacancy, 3 H] + Al(Me₂amd)₃. With 3 Me₂amd, the Al atom has moved 5.6 Å from its site. By a learned potential, the surface with 3 Me₂amd on its Al atom and 3 H on its O atoms is metastable by about 0.3 eV.", "r²SCAN+rVV10": 5.75, "HSE06-D3(BJ)": 5.99, "rev-vdW-DF2": 5.18, "RPBE": 2.05, "ωB97M-V": 5.99}, {"member": "bare β-Ga₂O₃(010)", "note": "[Ga with 3 Me₂amd, 3 H] → [vacancy, 3 H] + Ga(Me₂amd)₃. With 3 Me₂amd, 1 of the surface's own O has changed site. That state's energy includes this, on which the methods can differ much. With 3 Me₂amd, the Ga atom has moved 3.7 Å from its site, and is already partly removed. Around the vacancy, 1 of the surface's own O has changed site. That state's energy includes this, on which the methods can differ much. By a learned potential, the surface with 3 Me₂amd on its Ga atom and 3 H on its O atoms is metastable by about 0.7 eV. The whole face can rebuild to a lower form. Its own record lists a doubt.", "r²SCAN+rVV10": 5.07, "HSE06-D3(BJ)": 4.93, "rev-vdW-DF2": 4.34, "RPBE": 0.78, "ωB97M-V": 5.25}], "agreement": {"margin": 0.03, "all methods but RPBE": {"on_each_member's_sign": {"agree": 11, "disagree": 0}, "on_each_pair's_order": {"agree": 43, "disagree": 10, "too_close_to_tell": 2}}, "all methods": {"on_each_member's_sign": {"agree": 8, "disagree": 3}, "on_each_pair's_order": {"agree": 33, "disagree": 21, "too_close_to_tell": 1}}, "HSE06-D3(BJ) against r²SCAN+rVV10": {"on_each_member's_sign": {"agree": 11, "disagree": 0}, "on_each_pair's_order": {"agree": 48, "disagree": 4, "too_close_to_tell": 3}, "mean_difference": 0.0518, "mean_absolute_difference_as_percent_of_the_mean_size": 5.5, "mean_absolute_difference_in_changes_between_members_as_percent_of_their_mean_size": 34.3}, "rev-vdW-DF2 against r²SCAN+rVV10": {"on_each_member's_sign": {"agree": 11, "disagree": 0}, "on_each_pair's_order": {"agree": 47, "disagree": 6, "too_close_to_tell": 2}, "mean_difference": -0.615, "mean_absolute_difference_as_percent_of_the_mean_size": 15.7, "mean_absolute_difference_in_changes_between_members_as_percent_of_their_mean_size": 24.4}, "ωB97M-V against r²SCAN+rVV10": {"on_each_member's_sign": {"agree": 8, "disagree": 0}, "on_each_pair's_order": {"agree": 26, "disagree": 1, "too_close_to_tell": 1}, "mean_difference": 0.117, "mean_absolute_difference_as_percent_of_the_mean_size": 4.1, "mean_absolute_difference_in_changes_between_members_as_percent_of_their_mean_size": 15.3}, "RPBE against r²SCAN+rVV10": {"on_each_member's_sign": {"agree": 8, "disagree": 3}, "on_each_pair's_order": {"agree": 35, "disagree": 18, "too_close_to_tell": 2}, "mean_difference": -3.46, "mean_absolute_difference_as_percent_of_the_mean_size": 88.6, "mean_absolute_difference_in_changes_between_members_as_percent_of_their_mean_size": 89.3}}}, {"quantity": "the energy of the whole removal from this site, in eV", "methods_and_checks": ["A model of a step in thermal atomic layer etching. Materials and reagents are varied systematically, so this pair needn't be a known or workable etch. Each value is the energy of its equation's right side less the left, so a large positive one is a very unfavourable step. What isn't in square brackets is a gas. Each gas is the one written molecule, though some would condense or form dimers, as those of Al and Ga do strongly. Plane-wave PAW DFT, with no zero-point terms. Learned potentials proposed the structures, r²SCAN+rVV10 converged them, and any other method is a single point on those. RPBE has no dispersion term, so can put a state that dispersion binds, as it does a large adsorbed molecule, far too high. This sort missed our check against whether acetylacetone etches oxide powders continuously, a little or not at all, which tests only an order. Over 9 cases, the energy of an atom's whole removal from one flat face in r²SCAN+rVV10 put 7 of 20 like pairs (35%) in the measured order, where the mark was 75% and chance gives 50%. So these energies alone don't tell which oxides an acid etches. No other acid was tested. Split afterwards, 4 of 6 pairs of one valence were right, but only 3 of the other 14. The likely reason is that these energies lack the entropy of the gas that is used up, and so favour a metal that takes more ligands. With two or more ligands on the atom, one search alone can miss a far lower form. "], "members": [{"member": "bare CaO(100)", "note": "[surface] + 2 H(Me₂amd) → [vacancy, 2 H] + Ca(Me₂amd)₂.", "r²SCAN+rVV10": 1.28, "HSE06-D3(BJ)": 1.46, "rev-vdW-DF2": 1.26, "RPBE": 0.97, "ωB97M-V": 1.37}, {"member": "bare CoO(100)", "note": "[surface] + 2 H(Me₂amd) → [vacancy, 2 H] + Co(Me₂amd)₂. In r²SCAN+rVV10 another spin of Co(Me₂amd)₂ lies within 0.3 eV, which the other methods didn't calculate and may prefer. The Co ion's spin changes, on which methods differ much. HSE06-D3(BJ) and rev-vdW-DF2 are less sure here. Its own record lists a doubt.", "r²SCAN+rVV10": 0.71, "HSE06-D3(BJ)": 1.24, "rev-vdW-DF2": -0.47, "RPBE": 0.01}, {"member": "bare CuO(111)", "note": "[surface] + 2 H(Me₂amd) → [vacancy, 2 H] + Cu(Me₂amd)₂. RPBE and rev-vdW-DF2 are less sure here. Its own record lists a doubt.", "r²SCAN+rVV10": 0.26, "HSE06-D3(BJ)": -0.01}, {"member": "bare Cu₂O(111)", "note": "[surface] + H(Me₂amd) → [vacancy, 1 H] + Cu(Me₂amd). Around the vacancy, 1 of the surface's own O has changed site. That state's energy includes this, on which the methods can differ much. In the surface without its Cu atom and with 1 H in its place, the gap has all but closed in r²SCAN+rVV10, and the methods can differ much over that. In r²SCAN+rVV10 the vacancy can heal by 0.2 eV. RPBE and rev-vdW-DF2 are less sure here. Its own record lists a doubt.", "r²SCAN+rVV10": 2.58, "HSE06-D3(BJ)": 3.3, "rev-vdW-DF2": 2.25, "RPBE": 1.78}, {"member": "bare MgO(100)", "note": "[surface] + 2 H(Me₂amd) → [vacancy, 2 H] + Mg(Me₂amd)₂.", "r²SCAN+rVV10": 1.64, "HSE06-D3(BJ)": 1.88, "rev-vdW-DF2": 1.59, "RPBE": 1.59, "ωB97M-V": 1.73}, {"member": "bare NiO(100)", "note": "[surface] + 2 H(Me₂amd) → [vacancy, 2 H] + Ni(Me₂amd)₂. The Ni ion's spin changes, on which methods differ much. HSE06-D3(BJ) is less sure here. Its own record lists a doubt.", "r²SCAN+rVV10": 1.0, "HSE06-D3(BJ)": 1.3, "rev-vdW-DF2": 0.1, "RPBE": 0.44, "ωB97M-V": 1.36}, {"member": "bare amorphous Al₂O₃", "note": "[surface] + 3 H(Me₂amd) → [vacancy, 3 H] + Al(Me₂amd)₃. Around the vacancy, 1 of the surface's own O has changed site. That state's energy includes this, on which the methods can differ much. Its own record lists a doubt.", "r²SCAN+rVV10": -1.8, "HSE06-D3(BJ)": -1.73, "rev-vdW-DF2": -1.68, "RPBE": -0.86, "ωB97M-V": -1.64}, {"member": "bare bixbyite In₂O₃(111)", "note": "[surface] + 3 H(Me₂amd) → [vacancy, 3 H] + In(Me₂amd)₃.", "r²SCAN+rVV10": -0.04, "HSE06-D3(BJ)": -0.05, "rev-vdW-DF2": 0.02, "RPBE": 0.35, "ωB97M-V": 0.02}, {"member": "bare bixbyite Sc₂O₃(111)", "note": "[surface] + 3 H(Me₂amd) → [vacancy, 3 H] + Sc(Me₂amd)₃.", "r²SCAN+rVV10": 0.85, "HSE06-D3(BJ)": 0.93, "rev-vdW-DF2": 0.88, "RPBE": 1.09, "ωB97M-V": 0.88}, {"member": "bare bixbyite Y₂O₃(111)", "note": "[surface] + 3 H(Me₂amd) → [vacancy, 3 H] + Y(Me₂amd)₃.", "r²SCAN+rVV10": 0.78, "HSE06-D3(BJ)": 0.79, "rev-vdW-DF2": 0.79, "RPBE": 0.78, "ωB97M-V": 0.82}, {"member": "bare wurtzite ZnO(10-10)", "note": "[surface] + 2 H(Me₂amd) → [vacancy, 2 H] + Zn(Me₂amd)₂. Its own record lists a doubt.", "r²SCAN+rVV10": 0.13, "HSE06-D3(BJ)": 0.15, "rev-vdW-DF2": 0.04, "RPBE": -0.06, "ωB97M-V": 0.1}, {"member": "bare α-Al₂O₃(0001)", "note": "[surface] + 3 H(Me₂amd) → [vacancy, 3 H] + Al(Me₂amd)₃.", "r²SCAN+rVV10": -1.08, "HSE06-D3(BJ)": -0.92, "rev-vdW-DF2": -0.98, "RPBE": -0.3, "ωB97M-V": -0.92}, {"member": "bare β-Ga₂O₃(010)", "note": "[surface] + 3 H(Me₂amd) → [vacancy, 3 H] + Ga(Me₂amd)₃. Around the vacancy, 1 of the surface's own O has changed site. That state's energy includes this, on which the methods can differ much. The whole face can rebuild to a lower form. Its own record lists a doubt.", "r²SCAN+rVV10": -2.7, "HSE06-D3(BJ)": -2.68, "rev-vdW-DF2": -2.5, "RPBE": -2.05, "ωB97M-V": -2.59}]}, {"quantity": "the energy of the whole removal from the bulk crystal, in eV", "methods_and_checks": ["A model of a step in thermal atomic layer etching. Materials and reagents are varied systematically, so this pair needn't be a known or workable etch. Each value is the energy of its equation's right side less the left, so a large positive one is a very unfavourable step. What isn't in square brackets is a gas. Each gas is the one written molecule, though some would condense or form dimers, as those of Al and Ga do strongly. Plane-wave PAW DFT, with no zero-point terms. Learned potentials proposed the structures, r²SCAN+rVV10 converged them, and any other method is a single point on those. RPBE has no dispersion term, so can put a state that dispersion binds, as it does a large adsorbed molecule, far too high. This sort missed our check against whether acetylacetone etches oxide powders continuously, a little or not at all, which tests only an order. Over 9 cases, the energy of an atom's whole removal from one flat face in r²SCAN+rVV10 put 7 of 20 like pairs (35%) in the measured order, where the mark was 75% and chance gives 50%. So these energies alone don't tell which oxides an acid etches. No other acid was tested. Split afterwards, 4 of 6 pairs of one valence were right, but only 3 of the other 14. The likely reason is that these energies lack the entropy of the gas that is used up, and so favour a metal that takes more ligands. With two or more ligands on the atom, one search alone can miss a far lower form. "], "members": [{"member": "bare CaO(100)", "note": "[Ca's share of the crystal] + 2 H(Me₂amd) → Ca(Me₂amd)₂ + H₂O. It doesn't depend on the face.", "r²SCAN+rVV10": 2.08, "HSE06-D3(BJ)": 2.18, "rev-vdW-DF2": 1.93, "RPBE": 1.34, "ωB97M-V": 2.08}, {"member": "bare CoO(100)", "note": "[Co's share of the crystal] + 2 H(Me₂amd) → Co(Me₂amd)₂ + H₂O. In r²SCAN+rVV10 another spin of Co(Me₂amd)₂ lies within 0.3 eV, which the other methods didn't calculate and may prefer. The Co ion's spin changes, on which methods differ much. It doesn't depend on the face. Its own record lists a doubt.", "r²SCAN+rVV10": 1.37, "HSE06-D3(BJ)": 1.53, "rev-vdW-DF2": 0.53, "RPBE": 0.21}, {"member": "bare CuO(111)", "note": "[Cu's share of the crystal] + 2 H(Me₂amd) → Cu(Me₂amd)₂ + H₂O. It doesn't depend on the face. Its own record lists a doubt.", "r²SCAN+rVV10": 1.25, "HSE06-D3(BJ)": 1.08, "rev-vdW-DF2": 1.07, "RPBE": 0.57}, {"member": "bare Cu₂O(111)", "note": "[Cu's share of the crystal] + H(Me₂amd) → Cu(Me₂amd) + 0.5 H₂O. It doesn't depend on the face. Its own record lists a doubt.", "r²SCAN+rVV10": 2.87, "HSE06-D3(BJ)": 2.6, "rev-vdW-DF2": 2.45, "RPBE": 1.94}, {"member": "bare MgO(100)", "note": "[Mg's share of the crystal] + 2 H(Me₂amd) → Mg(Me₂amd)₂ + H₂O. It doesn't depend on the face.", "r²SCAN+rVV10": 2.09, "HSE06-D3(BJ)": 2.25, "rev-vdW-DF2": 1.85, "RPBE": 1.37, "ωB97M-V": 2.12}, {"member": "bare NiO(100)", "note": "[Ni's share of the crystal] + 2 H(Me₂amd) → Ni(Me₂amd)₂ + H₂O. The Ni ion's spin changes, on which methods differ much. It doesn't depend on the face. Its own record lists a doubt.", "r²SCAN+rVV10": 1.42, "HSE06-D3(BJ)": 1.5, "rev-vdW-DF2": 0.43, "RPBE": 0.14, "ωB97M-V": 1.61}, {"member": "bare bixbyite In₂O₃(111)", "note": "[In's share of the crystal] + 3 H(Me₂amd) → In(Me₂amd)₃ + 1.5 H₂O. It doesn't depend on the face.", "r²SCAN+rVV10": 1.19, "HSE06-D3(BJ)": 1.09, "rev-vdW-DF2": 0.94, "RPBE": 0.67, "ωB97M-V": 1.2}, {"member": "bare bixbyite Sc₂O₃(111)", "note": "[Sc's share of the crystal] + 3 H(Me₂amd) → Sc(Me₂amd)₃ + 1.5 H₂O. It doesn't depend on the face.", "r²SCAN+rVV10": 2.23, "HSE06-D3(BJ)": 2.26, "rev-vdW-DF2": 2.05, "RPBE": 1.76, "ωB97M-V": 2.22}, {"member": "bare bixbyite Y₂O₃(111)", "note": "[Y's share of the crystal] + 3 H(Me₂amd) → Y(Me₂amd)₃ + 1.5 H₂O. It doesn't depend on the face.", "r²SCAN+rVV10": 2.19, "HSE06-D3(BJ)": 2.19, "rev-vdW-DF2": 2.04, "RPBE": 1.67, "ωB97M-V": 2.2}, {"member": "bare wurtzite ZnO(10-10)", "note": "[Zn's share of the crystal] + 2 H(Me₂amd) → Zn(Me₂amd)₂ + H₂O. It doesn't depend on the face. Its own record lists a doubt.", "r²SCAN+rVV10": 1.37, "HSE06-D3(BJ)": 1.3, "rev-vdW-DF2": 1.14, "RPBE": 0.7, "ωB97M-V": 1.36}, {"member": "bare α-Al₂O₃(0001)", "note": "[Al's share of the crystal] + 3 H(Me₂amd) → Al(Me₂amd)₃ + 1.5 H₂O. It doesn't depend on the face.", "r²SCAN+rVV10": 1.84, "HSE06-D3(BJ)": 1.85, "rev-vdW-DF2": 1.59, "RPBE": 1.4, "ωB97M-V": 1.92}, {"member": "bare β-Ga₂O₃(010)", "note": "[Ga's share of the crystal] + 3 H(Me₂amd) → Ga(Me₂amd)₃ + 1.5 H₂O. It doesn't depend on the face. Its own record lists a doubt.", "r²SCAN+rVV10": 1.28, "HSE06-D3(BJ)": 1.19, "rev-vdW-DF2": 1.02, "RPBE": 0.87, "ωB97M-V": 1.35}], "agreement": {"margin": 0.03, "all methods but RPBE": {"on_each_member's_sign": {"agree": 12, "disagree": 0}, "on_each_pair's_order": {"agree": 49, "disagree": 12, "too_close_to_tell": 5}}, "all methods": {"on_each_member's_sign": {"agree": 12, "disagree": 0}, "on_each_pair's_order": {"agree": 46, "disagree": 15, "too_close_to_tell": 5}}, "HSE06-D3(BJ) against r²SCAN+rVV10": {"on_each_member's_sign": {"agree": 12, "disagree": 0}, "on_each_pair's_order": {"agree": 58, "disagree": 1, "too_close_to_tell": 7}, "mean_difference": -0.0133, "mean_absolute_difference_as_percent_of_the_mean_size": 5.9, "mean_absolute_difference_in_changes_between_members_as_percent_of_their_mean_size": 25.8}, "rev-vdW-DF2 against r²SCAN+rVV10": {"on_each_member's_sign": {"agree": 12, "disagree": 0}, "on_each_pair's_order": {"agree": 54, "disagree": 8, "too_close_to_tell": 4}, "mean_difference": -0.345, "mean_absolute_difference_as_percent_of_the_mean_size": 19.5, "mean_absolute_difference_in_changes_between_members_as_percent_of_their_mean_size": 44.2}, "ωB97M-V against r²SCAN+rVV10": {"on_each_member's_sign": {"agree": 9, "disagree": 0}, "on_each_pair's_order": {"agree": 33, "disagree": 0, "too_close_to_tell": 3}, "mean_difference": 0.0411, "mean_absolute_difference_as_percent_of_the_mean_size": 2.6, "mean_absolute_difference_in_changes_between_members_as_percent_of_their_mean_size": 13.7}, "RPBE against r²SCAN+rVV10": {"on_each_member's_sign": {"agree": 12, "disagree": 0}, "on_each_pair's_order": {"agree": 50, "disagree": 11, "too_close_to_tell": 5}, "mean_difference": -0.712, "mean_absolute_difference_as_percent_of_the_mean_size": 40.3, "mean_absolute_difference_in_changes_between_members_as_percent_of_their_mean_size": 52.7}}}]}